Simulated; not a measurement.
{"formula": "YRh4ZnGa2", "space_group": "P4/mmm", "property": "electric field gradients and quadrupole couplings", "method": {"name": "r²SCAN", "program": "dft", "known_error": "In our tests on 74 crystals, 83 quadrupole couplings of various elements lay typically 10% from the measured ones, and within 25% four times in five, though small ones can be far off."}, "notes": ["The gradients are for atoms at rest. Vzz is the tensor's principal value of largest size. A coupling is the size of eQVzz/h, for the isotope's tabulated quadrupole moment Q (Stone, IAEA, INDC(NDS)-0833, 2021). A site's number counts its element's sites in the structure's order."], "caution": "Some of these results are doubtful; see the notes after them.", "structure": {"cell": {"a": 4.35, "c": 6.283}, "sites": [["Y", "1a", 0, 0, 0], ["Rh", "4i", 0, 0.5, 0.2709], ["Zn", "1d", 0.5, 0.5, 0.5], ["Ga", "1b", 0, 0, 0.5], ["Ga", "1c", 0.5, 0.5, 0]], "relaxed_in": "r²SCAN", "starting_structure": "a calculated one from the Open Quantum Materials Database"}, "values": {"sites": {"Y": {"Vzz_1e21_V_per_m2": 1.46, "asymmetry": 0.0}, "Rh": {"Vzz_1e21_V_per_m2": -2.74, "asymmetry": 0.37}, "Zn": {"Vzz_1e21_V_per_m2": 0.23, "asymmetry": 0.0, "isotope": "67Zn", "quadrupole_coupling_size_MHz": 0.675, "highest_NQR_line_MHz": 0.203}, "Ga1": {"Vzz_1e21_V_per_m2": -2.35, "asymmetry": 0.0, "Vzz_axis": "along c", "isotope": "69Ga", "quadrupole_coupling_size_MHz": 9.73, "highest_NQR_line_MHz": 4.87}, "Ga2": {"Vzz_1e21_V_per_m2": 3.04, "asymmetry": 0.0, "Vzz_axis": "along c", "isotope": "69Ga", "quadrupole_coupling_size_MHz": 12.6, "highest_NQR_line_MHz": 6.29}}}, "ground_state": {"method": "r²SCAN", "program": "dft", "energy_above_hull_meV_per_atom": 30, "magnetic_order": "none"}, "notes_on_the_results": {"notes": ["By Löwdin's projections, Ga1's p orbital along the axis of Vzz holds 0.77 electrons, and the two across it 0.79 each on average; Ga2's p orbital along the axis of Vzz holds 0.78 electrons, and the two across it 0.78 each on average. These counts move charge from anions to cations, so they compare only between sites with like neighbours, and to about 0.03 electron. In our tests an imbalance of under 0.2 electron followed the gradient poorly.", "At Y, Rh and Zn, a coarser mesh of k-points may change the gradient by up to a quarter, or by 0.04 × 10²¹ V/m² where it is small."]}, "run_times": {"this_property": ["r²SCAN single point with electric field gradients (8 atoms, 3,388 k-points): 15 s on 16 vCPUs (AMD EPYC).", "r²SCAN single point with electric field gradients (8 atoms, 1,620 k-points): 37 s on 4 vCPUs (Intel Xeon).", "r²SCAN single point (8 atoms, 720 k-points): 20 s on 4 vCPUs (AMD EPYC).", "Together these used 7.8 vCPU-minutes."]}}